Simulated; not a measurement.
{"formula": "Y4Rh2Ir", "space_group": "R-3m", "property": "plasma frequency and Fermi velocity", "method": {"name": "r²SCAN", "program": "The DFT code and BoltzTraP2 26.3.1", "known_error": "In our tests on 28 metals, its plasma frequencies missed the measured ones by 13% in the median and were mostly too high, most of all in the magnets Fe and FeSn, at 1.7 and 2.6 times the measured."}, "notes": ["BoltzTraP2 interpolated the bands from 1030 irreducible k-points. The sums over the Fermi surface are at 300 K, without spin–orbit coupling. The plasma frequency is Drude's, unscreened. All electrons are taken to have one mean free path λ, which isn't calculated. Correlations that make electrons heavier are left out."], "structure": {"cell": {"a": 4.798, "c": 23.76}, "sites": [["Y", "6c", 0, 0, 0.1246], ["Y", "6c", 0, 0, 0.3753], ["Rh", "6c", 0, 0, 0.2506], ["Ir", "3a", 0, 0, 0]], "relaxed_in": "r²SCAN", "starting_structure": "a calculated one from the Alexandria database"}, "values": {"plasma_frequency_eV": 3.6, "rms_fermi_velocity_1e5_m_per_s": 4.67, "resistivity_times_mean_free_path_1e-16_ohm_m2": 18.2, "lowest_plasma_frequency_eV": 3.55, "highest_plasma_frequency_eV": 3.62, "resistivity_times_mean_free_path_along_best_axis_1e-16_ohm_m2": 18.0, "resistivity_times_mean_free_path_along_worst_axis_1e-16_ohm_m2": 18.8}, "ground_state": {"method": "r²SCAN", "program": "dft", "energy_above_hull_meV_per_atom": 44, "magnetic_order": "none"}, "notes_on_the_results": {"notes": ["The plasma frequency is 3.62 eV in the ab plane and 3.55 along c, with a root mean square of 3.60. On their own k-mesh, these sums have 0.51 states per eV and atom at the Fermi level.", "The resistivity times λ is 18.0 × 10⁻¹⁶ Ω m² in the ab plane and 18.8 along c, with a harmonic mean of 18.2."]}, "run_times": {"this_property": ["r²SCAN single point with band energies, 2 runs (7 atoms, 256 k-points): 13 s (bands at 58 k-points) and 18 s (bands at 144 k-points) on 4 vCPUs (AMD EPYC).", "r²SCAN single point with band energies, 5 runs (7 atoms, 256 k-points): from 9 s (bands at 396 k-points) to 15 s (bands at 1,030 k-points) on 16 vCPUs (AMD EPYC), summing to 55 s.", "BoltzTraP2, band interpolation and Boltzmann transport, 4 runs (7 atoms, 3 bands): from 4 s (58 irreducible k-points) to 8 s (1,030 irreducible k-points) on 4 vCPUs (AMD EPYC), summing to 21 s.", "Together these used 18 vCPU-minutes."]}}